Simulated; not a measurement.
{"step": "CH3OH* + O* → CH3O* + OH*", "covered_by": "O*, 7 in the cell, or 6.2 a nm²", "face": "Mo(110)", "about": "Part of a network of reactions for the thermal atomic layer deposition of Mo on itself. The slab was cut from the crystal at rev-vdW-DF2's lattice (a = 3.149 Å), and is 6.7 Å thick, with its lowest 50% of atoms held. In rev-vdW-DF2's tests of this slab with Cl, CO and an adatom, a finer k-mesh than the energies' moved an energy of adsorption by up to 0.03 eV (1.5%), a wider cell (where the site was the same) by 0.02 eV (0.8%), and more held layers by 0.02 eV (0.9%), where the percentages are of those energies' mean size. ", "method": "Plane-wave PAW DFT in our DFT code. rev-vdW-DF2 made the structures and vibrations, from starts that learned potentials proposed, and r²SCAN+rVV10, optB88-vdW and RPBE are single points on those structures. optB88-vdW is close kin to rev-vdW-DF2, so their agreement shows little. RPBE has no dispersion, so it binds large fragments too weakly, to the slab and to each other. A star marks what is adsorbed. Energies are electronic, with no zero-point energy unless they say so. PET-MAD ran with D3 dispersion. The slab is Mo64, with its lowest 32 atoms held, in a cell of 1.12 nm² by 25 Å, with a dipole correction. Its k-mesh is 2×2 shifted for structures and 3×3 for energies, which are extrapolated from a Gaussian smearing of 0.2 eV. Each energy had a search for lower electronic states. rev-vdW-DF2's also tested for a magnet, and the other methods have spin only where it found one. In a bond or a structure the slab's atoms are marked (s) and the layer's (l), and z is from the slab's highest atom under the layer alone. Atoms count as bonded within 1.22 times the sum of their covalent radii plus 0.1 Å, and hollows of different stacking aren't told apart. Wavenumbers are with the slab held still, so by the reduced mass the stretch of a bond to one of its atoms is too low, by up to about half where that atom is much the lighter. The layer is held still too, so the stretch of a heavy atom's bond to one of its light atoms can be several times too low. The layer's copies are spectators, and whatever the equation names is added to them. Every structure has that same count, which stay whole on the slab but are arranged anew, and its energy is taken against the layer alone, as its own search arranged it, which needn't be the lowest way. What is added can squeeze the spectators into the rest of a small cell, which can cost more than on a wide face at this coverage. Only a metal atom that is added, bare or in a complex, may bond to spectators, and not if one of its ligands is their like. Any other bond to one counts as another species, and so as another step. Whether such a layer would form, or last at a process's temperature, isn't tested here. Each reactant and product is at its lowest found, in a cell of its own with the whole layer.", "the_layer_alone_in_rev-vdW-DF2": {"copies_by_their_bonds": {"O to 3 Mo": 7}}, "search": "The learned potential PET-MAD began 18 scans and 40 guesses with the bonds half made, tried tops in 64 further arrangements of the spectators, and refined the lowest. DFT tried 3 of its lowest paths, and a lower one may exist. Moves between sites, of the spectators too, are taken to be faster than the step.", "known_errors": ["Against 15 barriers of small molecules on Ru, Rh, Ir and NiAl, derived from measurements (three are those of functionals that match molecular beams, one of them RPBE), the mean absolute error was 0.41 eV (46% of the mean size) in rev-vdW-DF2, 0.50 (55%) in r²SCAN+rVV10, 0.35 (39%) in optB88-vdW and 0.16 (18%) in RPBE. On average rev-vdW-DF2 put the 7 from the gas 0.56 eV (77%) too low, the 5 splittings on the surface 0.29 eV (31%) too low and the 3 recombinations 0.28 eV (22%) too high. In rev-vdW-DF2, 29 differences between them of over 0.2 eV (0.87 on average) were 58% off, and 86% had the right sign. So rev-vdW-DF2 missed our pass mark (0.2 eV and 25%, with differences under 50% off and 85% right in sign). RPBE met it. Trends between faces are barely tested. No measured case had a halogen, a precursor or a large ligand, or was on Mo or a silicide.", "That check is of clean faces. Among spectators only two values were checked, water's binding among O on Ru and CO's barrier to burning among O on Rh (with 0.44 of a layer, against the measured 0.5), and the mean absolute error was 0.18 eV (20% of the mean size) in rev-vdW-DF2, 0.33 (37%) in r²SCAN+rVV10, 0.18 (21%) in optB88-vdW and 0.27 (30%) in RPBE. These are too few for a pass.", "A lower arrangement may exist. A fragment that is no step's reactant has seldom had such a start.", "Of 161 random states and tops on covered faces, a search twice as long from another seed found one lower by over 0.1 eV for 29 (18%), by 1.12 eV at most, and only a higher one for 25. It found one for 1 of the 2 that had none.", "In 14 random cases with no spin in the narrower cells, VASP's r²SCAN+rVV10 gave the saddles' heights over their two ends within 0.008 eV of this program's on average (1.0% of their mean size), and 0.04 eV at worst."], "outcome": "The top is a saddle that was converged on DFT's forces, with a negative curvature along its mode. DFT relaxations from its two sides gave the structures before and after it. Those could stop at 0.05 eV/Å, so either may be a shelf and no true minimum.", "top_above_the_reactants_eV": {"covered": {"rev-vdW-DF2": 0.4, "r²SCAN+rVV10": 0.41, "optB88-vdW": 0.43, "RPBE": 0.44, "range": "0.04 eV, 10% of their mean size (0.03 eV without RPBE)"}, "clean": {"rev-vdW-DF2": 0.17, "r²SCAN+rVV10": 0.15, "optB88-vdW": 0.19, "RPBE": 0.4}}, "top_above_the_products_eV": {"covered": {"rev-vdW-DF2": 0.91, "r²SCAN+rVV10": 1.03, "optB88-vdW": 0.93, "RPBE": 0.75, "range": "0.28 eV, 31% of their mean size (0.12 eV without RPBE)"}, "clean": {"rev-vdW-DF2": 0.63, "r²SCAN+rVV10": 0.67, "optB88-vdW": 0.66, "RPBE": 0.58}}, "reaction_energy_eV": {"covered": {"rev-vdW-DF2": -0.51, "r²SCAN+rVV10": -0.62, "optB88-vdW": -0.5, "RPBE": -0.31, "range": "0.31 eV, 64% of their mean size (0.12 eV without RPBE)", "signs": "agree"}, "clean": {"rev-vdW-DF2": -0.46, "r²SCAN+rVV10": -0.53, "optB88-vdW": -0.47, "RPBE": -0.18}}, "rise_of_the_top_from_the_clean_face_eV": {"rev-vdW-DF2": 0.46, "r²SCAN+rVV10": 0.49, "optB88-vdW": 0.49, "RPBE": 0.51, "range": "0.05 eV, 10% of their mean size (0.03 eV without RPBE)", "signs": "agree"}, "rates": {"about": "By transition-state theory, at kT/h over the highest in free energy of the top and the two sides, with no tunnelling, diffusion or count of equivalent paths. Where two fragments meet, a constant is per site, and is to be multiplied by both coverages. The adsorbate's atoms vibrate harmonically on a rigid slab, with imaginary modes and those under 50 cm⁻¹ raised to that, which understates the entropy of what is loosely bound. They leave out the layer's own vibrations and the entropy of its arrangements.", "°C": [200, 300, 400], "forward": {"rev-vdW-DF2_zero_point_change_to_the_top_eV": -0.14, "rev-vdW-DF2_prefactor_over_the_top_at_300_°C_per_s": "6.9e+12", "log10_rate_constant_per_s": {"rev-vdW-DF2": [10.1, 10.6, 11.0], "r²SCAN+rVV10": [9.9, 10.5, 10.8], "optB88-vdW": [9.7, 10.3, 10.7], "RPBE": [9.6, 10.2, 10.6], "range": [0.5, 0.4, 0.4], "range_without_RPBE": [0.4, 0.3, 0.3]}}, "backward": {"rev-vdW-DF2_zero_point_change_to_the_top_eV": -0.12, "rev-vdW-DF2_prefactor_over_the_top_at_300_°C_per_s": "1.6e+13", "log10_rate_constant_per_s": {"rev-vdW-DF2": [4.8, 6.3, 7.3], "r²SCAN+rVV10": [3.5, 5.2, 6.4], "optB88-vdW": [4.5, 6.1, 7.1], "RPBE": [6.4, 7.6, 8.5], "range": [2.9, 2.4, 2.1], "range_without_RPBE": [1.3, 1.1, 0.9]}}}, "in_rev-vdW-DF2": {"apart": {"CH3OH*": "O to 1 Mo", "O*": "O to 3 Mo", "CH3O*": "O to 3 Mo", "OH*": "O to 3 Mo"}, "along_the_path": {"before": {"eV_against_the_top_on_the_structures_mesh": -0.26, "parting_O5–H6_Å": 0.99, "forming_H6–O7_Å": 1.78, "bonded": "O to 1 Mo; O to 3 Mo"}, "top": {"eV_against_the_top_on_the_structures_mesh": 0.0, "parting_O5–H6_Å": 1.18, "forming_H6–O7_Å": 1.22, "bonded": "O to 2 Mo; O to 3 Mo"}, "after": {"eV_against_the_top_on_the_structures_mesh": -0.32, "parting_O5–H6_Å": 1.79, "forming_H6–O7_Å": 0.99, "bonded": "O to 2 Mo (×2)"}}, "at_the_top": {"bonds_to_the_slab_Å": {"O5–Mo(s)": [2.22, 2.31], "O7–Mo(s)": [2.04, 2.05, 2.51]}, "own_bonds_Å": {"C1–H2": 1.1, "C1–H3": 1.1, "C1–H4": 1.1, "C1–O5": 1.44, "O5–H6": 1.18, "H6–O7": 1.22}, "bader_charge_e": -1.06, "bader_charges_e": {"C1": 0.45, "H2": 0.03, "H3": 0.04, "H4": 0.05, "O5": -1.13, "H6": 0.62, "O7": -1.12}, "work_function_eV": {"the_layer_alone": 5.21, "with_it": 4.7}, "wavenumbers_cm-1": "725i 74 90 121 199 263 312 357 460 678 995 1128 1132 1186 1411 1424 1435 1571 2930 3008 3033", "to_the_nearest_spectators_Å": ["O7–O(l) 2.83", "O5–O(l) 3.02", "H2–O(l) 3.09"], "structure_Å": "C1 0.00 0.00 3.06; H2 -1.05 -0.12 2.76; H3 0.09 0.85 3.75; H4 0.36 -0.93 3.53; O5 0.79 0.26 1.88; H6 1.96 0.14 1.94; O7 3.04 -0.01 1.38; Mo(s) 1.19 -1.03 0.01; Mo(s) 0.33 1.49 0.09; Mo(s) 4.13 -1.04 0.00; Mo(s) 3.33 1.45 -0.03; O(l) 3.79 -2.73 1.14; O(l) 0.79 3.19 1.16; O(l) -1.71 -2.65 1.11"}}, "run_times": ["a search for a fragment's layers with the learned potential PET-MAD (89 atoms): 1,288 s on 16 vCPUs (AMD EPYC).", "anneals by molecular dynamics, and relaxations with a learned potential, and not DFT (71 atoms): 128 s on one shared H100.", "relaxations with a learned potential, and not DFT (71 atoms): 1 s on one shared H100.", "rev-vdW-DF2 relaxation of a slab in our DFT code, 4 runs (71 atoms): 40 to 54 s each on 16 vCPUs (AMD EPYC).", "rev-vdW-DF2 single point on a slab in our DFT code, with a search for lower electronic states, 4 runs (71 to 78 atoms): 19 to 309 s each on 16 vCPUs (AMD EPYC).", "a search for a fragment's poses with the learned potential PET-MAD (70 atoms): 112 s on 16 vCPUs (AMD EPYC).", "a search for a step's saddles with the learned potential PET-MAD, 2 runs (71 to 78 atoms): 676 to 789 s each on 16 vCPUs (AMD EPYC).", "a search for a fragment's poses among spectators with the learned potential PET-MAD (77 atoms): 189 s on 16 vCPUs (Intel Xeon).", "rev-vdW-DF2 search for a saddle and its ends in our DFT code, with the learned potential PET-MAD choosing the steps (78 atoms): 1,626 s on 16 vCPUs (Intel Xeon).", "r²SCAN+rVV10 single point on a slab in our DFT code, with a search for lower electronic states, 2 runs (71 to 78 atoms): 133 to 205 s each on 16 vCPUs (AMD EPYC).", "optB88-vdW single point on a slab in our DFT code, with a search for lower electronic states, 2 runs (71 to 78 atoms): 46 to 59 s each on 16 vCPUs (AMD EPYC).", "RPBE single point on a slab in our DFT code, with a search for lower electronic states, 2 runs (71 to 78 atoms): 42 s each on 16 vCPUs (AMD EPYC).", "rev-vdW-DF2 force constants of an adsorbate by finite differences in our DFT code, 2 runs (78 atoms): 378 to 587 s each on 16 vCPUs (AMD EPYC, Intel Xeon)."]}